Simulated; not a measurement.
{"formula": "FeTe2O5", "space_group": "Pna2_1", "property": "band gap and magnetic moments under pressure", "method": {"name": "r²SCAN+U (U = 2.5 eV on Fe), from cells of slightly less and more volume with the shape and atoms relaxed, at 0 K", "program": "dft", "known_error": "In our tests of r²SCAN on nine mostly stiff crystals without moments, the gap's dE/d ln V was on average 1.0 eV from the measured one and its dE/dP 7 meV per GPa, though a soft crystal's error per GPa can be many times that, and those tests say nothing of a magnet's slopes."}, "notes": ["The slopes leave out spin–orbit coupling, which can change them.", "The remaining notes are on the crystal's structure and ground state.", "In our tests on oxides, the gap in r²SCAN with a U missed measured ones by 0.5 eV on average, and was about as often too wide as too narrow.", "r²SCAN+U can choose the wrong magnetic order, or give one to a crystal that really has none.", "With a U, an order of the d orbitals can distort a crystal far more than it really does."], "structure": {"cell": {"a": 6.105, "b": 10.836, "c": 7.277}, "sites": [["Fe", "4a", 0.2485, 0.1936, 0], ["Te", "4a", 0.0116, 0.4059, 0.363], ["Te", "4a", 0.0143, 0.9046, 0.1297], ["O", "4a", 0.0533, 0.3199, 0.1428], ["O", "4a", 0.0536, 0.8181, 0.3475], ["O", "4a", 0.1792, 0.545, 0.3065], ["O", "4a", 0.1861, 0.0422, 0.1897], ["O", "4a", 0.2488, 0.815, 0.9935]], "relaxed_in": "r²SCAN+U (U = 2.5 eV on Fe)", "starting_structure": "a calculated one from the Alexandria database"}, "values": {"gap_slope_with_pressure_meV_per_GPa": -45.7, "gap_slope_with_log_volume_eV": 2.93, "least_direct_gap_slope_with_log_volume_eV": 2.93, "log_moment_slope_with_log_volume": 0.01, "hydrostatic_bulk_modulus_GPa": 64.2}, "ground_state": {"method": "r²SCAN+U", "program": "dft", "energy_above_hull_meV_per_atom": 23, "band_gap_eV": 1.86, "band_gap_with_spin_orbit_eV": 1.81, "magnetic_order": "antiferromagnetic"}, "notes_on_the_results": {"notes": ["With 2% less and more volume (steps of 0.02 in ln V), and the shape and atoms relaxed, in the same magnetic order, the pressure changes by +1.34 and −1.22 GPa, which is a bulk modulus of 64.2 GPa. Each 1% of volume changes a by 0.36%, b by 0.31% and c by 0.33%.", "The r²SCAN+U gap changes by −56 meV when squeezed and by +62 meV when stretched, so dE/d ln V is 2.93 eV and dE/dP is −45.7 meV per GPa.", "The gap stays direct, so the least direct gap has nearly the same slope.", "The integral of the spin density's size, which is 0.50 μB per atom, changes by −0.01% when squeezed and by +0.01% when stretched, so d ln m/d ln V is 0.01.", "The remaining notes are on the crystal's structure and ground state.", "The crystal's relaxation began in space group Pbcn with 32 atoms in the primitive cell, and didn't keep that symmetry."]}, "run_times": {"this_property": ["r²SCAN+U relaxation in a fixed cell, 6 runs (32 atoms, 90 k-points, spin-polarised): from 5.9 min (4 steps) to 16 min (8 steps) on 16 vCPUs (Intel Xeon), summing to 65 min.", "r²SCAN+U single point with band energies, 3 runs (32 atoms, 90 k-points, spin-polarised): from 63 s (bands at 42 k-points) to 3.4 min (bands at 40 k-points) on 16 vCPUs, summing to 6.8 min.", "Together these used 19 vCPU-hours."]}}